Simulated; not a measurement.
{"formula": "Ba2Pd4GeSb3", "space_group": "P-4m2", "property": "relaxed structure and formation energy", "method": {"name": "r²SCAN", "program": "dft", "known_error": "On compounds other than oxides and halides in our tests, it missed measured formation enthalpies by 0.06 eV per atom and volumes by 1.6% on average. Its competing phases and elements may have used any of our builds. Put on one zero, their energies agreed within 0.13 meV per atom in nine of ten, but about one magnetic run in fifty ended in another state."}, "notes": ["A learned potential took the relaxation's first steps, and DFT finished it. No distortion of lower symmetry was looked for, except any that an order of spins or orbitals brings, so the crystal may be unstable against one.", "The values with spin–orbit coupling rest on a further run, with no atom moved. All the others leave it out.", "The hull is built from a list of measured and predicted phases of these elements, in the same method. Most of those were relaxed by a learned potential and then loosely by DFT, which in a few left the potential's cell as it was.", "In our tests the cohesive energies of 22 transition metals missed by 0.4 eV per atom on average, and a compound carries its elements' errors in proportion.", "The states at the Fermi level are averaged over about 0.1 eV.", "A label such as Pd1 counts that element's sites, in the structure's order.", "Our list of phases has no other structure of this formula, so none was compared."], "structure": {"cell": {"a": 4.701, "c": 10.726}, "sites": [["Ba", "2g", 0, 0.5, 0.2516], ["Pd", "1a", 0, 0, 0], ["Pd", "1b", 0.5, 0.5, 0], ["Pd", "2g", 0, 0.5, 0.6172], ["Ge", "1c", 0.5, 0.5, 0.5], ["Sb", "1d", 0, 0, 0.5], ["Sb", "2g", 0, 0.5, 0.874]], "relaxed_in": "r²SCAN", "before_relaxation": {"source": "a calculated one from the Alexandria database", "space_group": "P-4m2", "cell": {"a": 4.718, "c": 10.843}, "sites": [["Ba", "2g", 0, 0.5, 0.2505], ["Pd", "1a", 0, 0, 0], ["Pd", "1b", 0.5, 0.5, 0], ["Pd", "2g", 0, 0.5, 0.6192], ["Ge", "1c", 0.5, 0.5, 0.5], ["Sb", "1d", 0, 0, 0.5], ["Sb", "2g", 0, 0.5, 0.8734]]}}, "values": {"formation_energy_eV_per_atom": -0.82, "energy_above_hull_meV_per_atom": 16, "cohesive_energy_eV_per_atom": 4.02, "band_gap_eV": 0.0, "states_at_fermi_level_per_eV_per_atom": 0.52, "unenhanced_sommerfeld_coefficient_mJ_per_K2_per_mol_of_atoms": 1.24, "density_g_per_cm3": 7.97, "volume_Å3_per_atom": 23.71, "magnetic_order": "none", "formation_energy_with_spin_orbit_eV_per_atom": -0.816, "band_gap_with_spin_orbit_eV": 0.0, "states_at_fermi_level_with_spin_orbit_per_eV_per_atom": 0.52, "dimensions_of_bonding": 3, "is_polar": false, "nearest_neighbours_Å": {"Pd–Ge": 2.67, "Pd–Sb": 2.67, "Ba–Ge": 3.55}, "neighbours": {"Ba": "2 Ge at 3.55 Å, 6 Sb (2 at 3.55 and 4 at 3.59 Å) and 8 Pd (4 at 3.58 and 4 at 3.61 Å) [1 more Sb at 4.05 Å]", "Pd1 and Pd2": "4 Sb at 2.71 Å, 4 Pd at 3.32 Å and 4 Ba at 3.58 Å", "Pd3": "2 Ge at 2.67 Å, 3 Sb (2 at 2.67 and 1 at 2.75 Å) and 4 Ba at 3.61 Å", "Ge": "4 Pd at 2.67 Å, 4 Sb at 3.32 Å and 4 Ba at 3.55 Å", "Sb1": "4 Pd at 2.67 Å, 4 Ge at 3.32 Å and 4 Ba at 3.55 Å", "Sb2": "5 Pd (4 at 2.71 and 1 at 2.75 Å) and 4 Ba at 3.59 Å [1 more Ba at 4.05 Å]"}, "lowest_mixture_of_other_formulas": [{"formula": "BaPd2Sb2", "space_group": "P4/nmm", "share_of_atoms": 0.5, "formation_energy_eV_per_atom": -0.866, "structure_is_from": "the Materials Project"}, {"formula": "Pd2Ge", "space_group": "P-62m", "share_of_atoms": 0.3, "formation_energy_eV_per_atom": -0.522, "structure_is_from": "the Materials Project"}, {"formula": "BaSb", "space_group": "P-62m", "share_of_atoms": 0.2, "formation_energy_eV_per_atom": -1.234, "structure_is_from": "OQMD"}], "energy_above_that_mixture_meV_per_atom": 16}, "notes_on_the_results": {"notes": ["The formation energy is relative to bcc Ba, fcc Pd (ferromagnetic in r²SCAN, unlike the real metal; the moments lower that metal by about 10 meV per Pd atom), diamond Ge and rhombohedral Sb.", "No lower state came from starting with parallel or opposed spins."]}, "run_times": {"relaxation_and_ground_state": ["The learned potential PET-MAD, first guess at the structure, which DFT may not use (10 atoms): 16 s on 4 vCPUs (AMD EPYC).", "r²SCAN single point, 11 runs: from 12 s (10 atoms, 128 k-points, light settings) to 48 s (20 atoms, 64 k-points, spin-polarised, light settings) on 4 vCPUs (AMD EPYC), summing to 4.4 min.", "r²SCAN single point (20 atoms, 64 k-points, spin-polarised, light settings): 21 s on 16 vCPUs (AMD EPYC).", "r²SCAN relaxation (10 atoms, 192 k-points, 4 steps): 8 s on 16 vCPUs (AMD EPYC).", "r²SCAN single point with band energies (10 atoms, 196 k-points, bands at 111 k-points): 11 s on 16 vCPUs (AMD EPYC).", "r²SCAN single point with density of states (10 atoms, 72 k-points, 576-point k-mesh for the density of states): 25 s on 4 vCPUs (AMD EPYC).", "r²SCAN+SOC single point with density of states (10 atoms, 72 k-points, 576-point k-mesh for the density of states): 33 s on 16 vCPUs (AMD EPYC).", "Together these used 40 vCPU-minutes."]}}